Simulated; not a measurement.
{"material": "amorphous SiO₂/largely crystalline HfO₂ with an oxide layer of 75% W and 25% Lu", "family": "dipole layers between amorphous silica and largely crystalline hafnia", "design": {"dopant": "Lu", "codopant": "W", "share": 75}, "added_cations_1e14_per_cm2": {"Lu": 1.81, "W": 5.44}, "method": "Learned potentials made this structure. NEP89 quenched the two films, and PET-MAD relaxed them, and then, with every mass set to 25 u, melted the middle of the stack at 5000 K, held it at 3200 K for 4.5 ps, cooled it to 1400 K in 9 ps and then to 100 K, and relaxed it. r²SCAN at 500 eV (PAW, Γ point, dipole correction) then relaxed it for up to 12 steps, towards 0.12 eV/Å. Atoms tagged 0 stayed where the potentials put them, and those tagged 2 moved as one body. The undoped stacks' and crystalline oxides' values were calculated beforehand in the DFT code, with the same PAW files. A threshold shift is the vacuum step of a blank, which is the same stack with a layer of HfO₂, less this stack's.", "check_against_measurements": "This method missed its check: for six elements, differences between mean shifts were 0.32 V off, where 0.25 was allowed and predicting no change gives 0.44. That supports a large change's direction, and not its size. The other quantities are unchecked. No measured shift was compared for Lu. No measured shift was compared for W.", "limits": "There is no silicon channel, gate metal or fixed charge, and the layer was put at the interface by hand. The potentials have no explicit long-range electrostatics. PET-MAD's energies favour large dipoles more than r²SCAN's do, so it probably exaggerates differences between layers. The slab's free faces can set its gap. The melt's height is fixed by an assumed volume for each oxide, which the added thickness mostly repeats.", "note": "This is one small glass. Its step scatters from glass to glass by 0.6 to 1.2 V, depending on the layer, so only the mean of many is a prediction. A state's shares are as the DFT code divides it among the atoms, and another division would give other shares.", "zero_of_the_shifts": "The blank only adds HfO₂ to HfO₂, which should shift nothing, yet its vacuum step lies 0.26 ± 0.05 V from that of the stack with no layer, for an unknown cause. So the zero of these shifts is unsure by about that much, and those from the blank were mostly more negative than the measured ones. This layer's mean shift is negative from the blank and positive from the stack with no layer, so the calculation doesn't show which way it moves a threshold.", "threshold_shift_of_all_cells_V": {"mean": -0.038, "standard_error": 0.074, "cells": 126, "mean_from_the_stack_with_no_layer": 0.243}, "r2SCAN": {"vacuum_step_hafnia_less_silica_eV": -1.031, "slab_gap_eV": 2.917, "highest_filled_state_shares": {"O": 0.95, "Si": 0.0, "Hf": 0.02, "Lu": 0.02, "W": 0.01}, "lowest_empty_state_shares": {"O": 0.39, "Si": 0.0, "Hf": 0.05, "Lu": 0.0, "W": 0.55}, "threshold_shift_V": 0.08, "largest_force_left_eV_per_angstrom": 0.113, "dopants": {"Lu": {"effective_coordination_number": 4.71, "oxygen_bond_angstrom": 2.156, "share_of_its_oxygens_on_Si": 0.4, "share_of_its_oxygens_on_Hf": 0.4}, "W": {"effective_coordination_number": 4.5, "oxygen_bond_angstrom": 1.83, "share_of_its_oxygens_on_Si": 0.04, "share_of_its_oxygens_on_Hf": 0.65}}, "Si_O_Si_bridges": 46, "oxygens_on_one_Si": 4, "O_O_bonds": 0}, "structure_from_the_learned_potentials": {"cell_angstrom": [10.5, 10.5, 30.0], "elements": "O O O O Si O O Si O O O Si O O Si O O Si O O O O O O O O O O Si O Si O Si O O Si O Si O O O O Si O Si O O Si O O Si Si Si O O Si O O O O O Si Si O Si Si O Si Si Si O O O O O O O O O O Hf Hf Hf Hf Hf O Hf O O Hf Hf O O O O O O O O Hf O O O Hf Hf O Hf O O Hf Hf O Hf O O Hf O O O O O O Hf O O Hf Hf Hf O O Hf Hf Hf O Hf O O O O O O O O O Lu O W W O O O O O O O Lu O O W O W O O O O O O O O W W O O", "tags": "01000010101100001000110010110110011101110110101010101000111111100011011021212121222121112212122222112212122111122221211112211211211122221111122111111111111111111111111111111", "positions_angstrom": [[1.927, 1.31, 7.53], [5.392, 5.783, 14.222], [3.949, 4.829, 5.758], [0.362, 1.265, 5.409], [1.901, 1.433, 5.897], [4.692, 8.739, 5.274], [9.605, 1.147, 14.002], [2.369, 4.428, 5.888], [1.459, 1.369, 12.01], [0.579, 6.617, 7.332], [0.453, 6.386, 12.085], [4.512, 5.268, 12.942], [9.398, 4.539, 7.109], [5.057, 4.369, 7.959], [8.849, 8.543, 5.954], [2.846, 0.21, 5.382], [1.102, 9.033, 11.944], [0.757, 1.27, 8.646], [10.086, 7.746, 5.233], [2.122, 8.178, 5.753], [9.262, 9.729, 11.626], [4.748, 3.42, 18.821], [7.41, 8.107, 5.321], [7.438, 3.297, 8.335], [5.474, 2.753, 10.005], [5.612, 6.641, 6.568], [4.773, 7.864, 9.43], [2.601, 7.221, 10.982], [5.364, 5.053, 6.528], [0.646, 3.886, 11.763], [4.557, 2.756, 11.34], [6.166, 9.104, 7.392], [8.04, 3.655, 6.858], [3.056, 3.151, 10.914], [0.205, 5.196, 9.481], [8.821, 7.971, 9.047], [9.86, 1.13, 7.841], [0.106, 9.429, 10.697], [4.646, 1.219, 11.871], [0.87, 2.511, 9.633], [2.357, 2.89, 5.335], [7.816, 9.095, 9.641], [7.694, 6.028, 10.684], [6.804, 4.389, 6.047], [1.522, 2.674, 11.13], [1.598, 4.3, 7.344], [4.246, 9.082, 11.668], [5.981, 8.136, 6.085], [6.647, 10.013, 11.812], [1.528, 5.65, 5.134], [5.163, 10.345, 11.221], [9.491, 1.085, 6.254], [6.133, 3.908, 9.117], [8.904, 10.156, 5.802], [3.611, 9.394, 7.58], [0.962, 7.053, 5.815], [5.095, 3.836, 12.414], [10.235, 8.111, 9.832], [8.254, 6.493, 9.238], [0.749, 10.464, 9.655], [6.47, 5.094, 10.194], [7.797, 9.057, 11.264], [4.172, 7.618, 10.936], [8.875, 8.168, 7.528], [4.966, 9.235, 8.471], [0.256, 5.11, 7.847], [4.828, 6.423, 11.803], [10.431, 5.16, 11.096], [3.306, 9.262, 5.981], [1.642, 7.487, 12.26], [5.16, 10.408, 9.576], [8.444, 2.309, 6.034], [2.475, 6.567, 24.804], [2.637, 0.18, 21.223], [2.471, 1.318, 24.807], [10.451, 3.91, 14.901], [5.973, 9.007, 24.863], [9.428, 0.169, 21.292], [4.22, 1.357, 22.853], [7.098, 7.854, 16.129], [9.474, 5.196, 23.333], [4.223, 2.61, 24.437], [0.724, 7.859, 24.435], [9.279, 4.232, 19.185], [7.722, 7.86, 24.434], [10.256, 6.328, 18.616], [0.446, 6.682, 20.778], [2.412, 2.653, 20.354], [7.722, 1.36, 22.852], [0.723, 2.609, 24.436], [0.788, 1.343, 20.63], [2.474, 9.008, 24.866], [8.663, 4.314, 17.226], [0.725, 4.081, 23.047], [0.719, 1.358, 22.851], [2.474, 3.759, 24.864], [9.472, 6.564, 24.805], [7.72, 6.609, 22.85], [5.464, 5.242, 21.047], [3.003, 9.436, 19.531], [5.971, 6.566, 24.805], [9.473, 3.755, 24.858], [3.31, 5.428, 18.938], [2.476, 10.446, 23.338], [3.054, 8.638, 15.67], [5.973, 1.317, 24.807], [5.973, 5.196, 23.334], [2.865, 2.174, 17.55], [2.024, 7.776, 20.126], [7.856, 8.925, 20.715], [4.076, 1.713, 20.76], [7.723, 9.333, 23.047], [5.973, 10.446, 23.337], [9.474, 9.004, 24.858], [5.974, 3.758, 24.862], [7.844, 1.399, 20.682], [4.221, 6.607, 22.848], [0.862, 3.996, 18.556], [2.653, 9.257, 17.607], [6.391, 10.459, 21.242], [2.241, 5.503, 21.314], [4.223, 4.08, 23.048], [4.223, 7.858, 24.435], [9.653, 8.833, 17.228], [9.714, 2.513, 20.252], [7.724, 2.61, 24.436], [7.618, 9.201, 17.658], [4.807, 1.184, 17.11], [4.223, 9.331, 23.048], [4.517, 8.293, 20.113], [1.617, 0.547, 16.905], [3.797, 6.546, 20.62], [9.475, 10.446, 23.335], [0.727, 9.332, 23.048], [2.474, 5.195, 23.335], [7.723, 4.082, 23.046], [4.35, 0.617, 19.139], [5.979, 2.654, 21.085], [3.622, 0.197, 15.876], [1.238, 0.291, 19.037], [10.37, 1.59, 17.084], [9.473, 1.314, 24.808], [0.722, 6.607, 22.85], [7.205, 8.009, 19.126], [1.47, 5.444, 14.7], [9.67, 5.131, 21.002], [9.989, 2.25, 15.376], [7.239, 3.865, 16.109], [8.202, 2.176, 15.895], [5.734, 2.745, 16.316], [7.535, 2.845, 19.22], [8.832, 5.112, 11.368], [2.995, 5.054, 13.391], [1.268, 9.606, 15.426], [7.563, 7.438, 11.572], [0.898, 0.203, 13.583], [7.387, 5.241, 19.33], [1.346, 1.643, 15.118], [5.602, 6.955, 15.665], [2.085, 7.536, 13.815], [6.137, 4.045, 19.794], [4.245, 7.189, 16.797], [2.5, 4.584, 16.482], [6.218, 10.379, 17.063], [9.736, 6.409, 15.732], [7.565, 4.36, 14.518], [1.657, 7.088, 16.435], [6.192, 5.362, 16.634], [4.803, 8.298, 14.655], [2.577, 3.964, 18.12], [10.469, 7.237, 17.044], [9.569, 8.035, 20.948], [8.057, 10.422, 19.266]]}, "structure_after_r2SCAN": {"cell_angstrom": [10.5, 10.5, 30.0], "elements": "O O O O Si O O Si O O O Si O O Si O O Si O O O O O O O O O O Si O Si O Si O O Si O Si O O O O Si O Si O O Si O O Si Si Si O O Si O O O O O Si Si O Si Si O Si Si Si O O O O O O O O O O Hf Hf Hf Hf Hf O Hf O O Hf Hf O O O O O O O O Hf O O O Hf Hf O Hf O O Hf Hf O Hf O O Hf O O O O O O Hf O O Hf Hf Hf O O Hf Hf Hf O Hf O O O O O O O O O Lu O W W O O O O O O O Lu O O W O W O O O O O O O O W W O O", "tags": "01000010101100001000110010110110011101110110101010101000111111100011011021212121222121112212122222112212122111122221211112211211211122221111122111111111111111111111111111111", "positions_angstrom": [[1.927, 1.31, 7.53], [5.195, 5.912, 14.096], [3.949, 4.829, 5.758], [0.362, 1.265, 5.409], [1.901, 1.433, 5.897], [4.692, 8.739, 5.274], [9.25, 1.382, 13.745], [2.369, 4.428, 5.888], [1.388, 1.334, 11.965], [0.579, 6.617, 7.332], [0.408, 6.382, 12.03], [4.416, 5.247, 12.835], [9.398, 4.539, 7.109], [5.057, 4.369, 7.959], [8.849, 8.543, 5.954], [2.846, 0.21, 5.382], [1.065, 9.029, 11.888], [0.757, 1.27, 8.646], [10.086, 7.746, 5.233], [2.122, 8.178, 5.753], [9.247, 9.729, 11.604], [4.38, 3.394, 18.549], [7.41, 8.107, 5.321], [7.438, 3.297, 8.335], [5.457, 2.723, 9.988], [5.612, 6.641, 6.568], [4.762, 7.846, 9.374], [2.532, 7.243, 10.867], [5.364, 5.053, 6.528], [0.629, 3.875, 11.755], [4.542, 2.717, 11.325], [6.166, 9.104, 7.392], [8.04, 3.655, 6.858], [3.037, 3.094, 10.892], [0.194, 5.191, 9.472], [8.773, 7.951, 9.039], [9.86, 1.13, 7.841], [0.084, 9.415, 10.64], [4.634, 1.187, 11.87], [0.839, 2.513, 9.625], [2.357, 2.89, 5.335], [7.777, 9.074, 9.647], [7.669, 5.997, 10.681], [6.804, 4.389, 6.047], [1.5, 2.656, 11.12], [1.598, 4.3, 7.344], [4.225, 9.034, 11.62], [5.981, 8.136, 6.085], [6.624, 9.978, 11.832], [1.528, 5.65, 5.134], [5.143, 10.31, 11.227], [9.491, 1.085, 6.254], [6.123, 3.884, 9.114], [8.904, 10.156, 5.802], [3.611, 9.394, 7.58], [0.962, 7.053, 5.815], [5.061, 3.814, 12.392], [10.193, 8.093, 9.81], [8.212, 6.476, 9.23], [0.748, 10.442, 9.617], [6.456, 5.058, 10.197], [7.77, 9.03, 11.267], [4.115, 7.596, 10.851], [8.875, 8.168, 7.528], [4.966, 9.235, 8.471], [0.256, 5.11, 7.847], [4.735, 6.354, 11.657], [10.402, 5.132, 11.073], [3.306, 9.262, 5.981], [1.597, 7.489, 12.165], [5.164, 10.395, 9.584], [8.444, 2.309, 6.034], [2.086, 6.617, 24.609], [2.264, 0.223, 21.024], [2.082, 1.368, 24.612], [10.195, 4.033, 14.804], [5.583, 9.058, 24.668], [9.043, 0.241, 21.098], [3.83, 1.408, 22.658], [6.778, 8.023, 15.991], [9.084, 5.246, 23.138], [3.834, 2.661, 24.242], [0.335, 7.91, 24.239], [8.926, 4.318, 18.979], [7.332, 7.91, 24.239], [9.944, 6.46, 18.454], [0.059, 6.751, 20.594], [2.077, 2.695, 20.14], [7.333, 1.41, 22.657], [0.334, 2.66, 24.24], [0.421, 1.415, 20.442], [2.084, 9.058, 24.671], [8.35, 4.34, 17.033], [0.335, 4.132, 22.851], [0.33, 1.409, 22.656], [2.084, 3.809, 24.669], [9.082, 6.614, 24.61], [7.331, 6.66, 22.655], [5.088, 5.28, 20.837], [2.623, 9.464, 19.328], [5.582, 6.617, 24.61], [9.084, 3.806, 24.663], [3.014, 5.435, 18.795], [2.086, 10.496, 23.143], [2.698, 8.631, 15.522], [5.583, 1.368, 24.612], [5.583, 5.246, 23.139], [2.427, 2.182, 17.386], [1.662, 7.862, 20.056], [7.511, 9.049, 20.499], [3.728, 1.725, 20.555], [7.333, 9.383, 22.852], [5.584, 10.497, 23.142], [9.084, 9.054, 24.663], [5.584, 3.808, 24.666], [7.479, 1.512, 20.503], [3.831, 6.658, 22.653], [0.522, 4.086, 18.363], [2.047, 9.146, 17.456], [5.994, 10.545, 21.043], [1.846, 5.542, 21.12], [3.833, 4.131, 22.852], [3.833, 7.908, 24.24], [9.404, 9.046, 17.084], [9.356, 2.591, 20.052], [7.334, 2.661, 24.24], [7.346, 9.413, 17.44], [4.434, 1.313, 16.935], [3.834, 9.381, 22.853], [4.153, 8.314, 19.844], [1.197, 0.534, 16.751], [3.406, 6.601, 20.447], [9.085, 10.496, 23.14], [0.337, 9.382, 22.853], [2.084, 5.246, 23.139], [7.333, 4.133, 22.851], [3.952, 0.632, 18.925], [5.594, 2.737, 20.857], [3.225, 0.171, 15.857], [0.853, 0.356, 18.868], [9.984, 1.637, 16.897], [9.084, 1.364, 24.612], [0.333, 6.657, 22.655], [6.964, 8.16, 18.862], [1.355, 5.392, 14.508], [9.269, 5.202, 20.806], [9.648, 2.372, 15.207], [6.903, 3.931, 15.906], [7.857, 2.236, 15.709], [5.367, 2.843, 16.036], [7.164, 2.946, 19.036], [8.81, 5.078, 11.35], [2.891, 4.989, 13.214], [0.913, 9.584, 15.176], [7.548, 7.411, 11.573], [0.458, 0.239, 13.423], [6.984, 5.322, 19.075], [0.957, 1.656, 14.963], [5.314, 7.072, 15.56], [2.038, 7.488, 13.705], [5.744, 4.128, 19.545], [3.919, 7.243, 16.667], [2.292, 4.579, 16.319], [5.9, 10.58, 16.901], [9.135, 6.621, 15.755], [7.267, 4.419, 14.322], [1.255, 7.012, 16.119], [5.925, 5.451, 16.494], [4.504, 8.402, 14.561], [2.248, 3.98, 17.97], [10.139, 7.39, 16.88], [9.183, 8.103, 20.807], [7.696, 10.587, 19.081]]}, "run_times": ["melt and quench of 2 cells with the learned potential PET-MAD, 64 runs (173 atoms): 2,756 to 6,761 s each on 4 vCPUs (AMD EPYC, Intel Xeon).", "r²SCAN relaxation, 127 runs (173 atoms): 136 to 1,190 s each on 16 vCPUs (AMD EPYC, Intel Xeon).", "HSE06 single point, 4 runs (173 atoms): 491 to 932 s each on 16 vCPUs (AMD EPYC, Intel Xeon)."]}